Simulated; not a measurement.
{"formula": "Ba2Pt3AgZn4", "space_group": "P-4m2", "property": "electric field gradients and quadrupole couplings", "method": {"name": "r²SCAN", "program": "dft", "known_error": "These runs use's own PAW data, which differ from the ground state's."}, "notes": ["The gradients are for atoms at rest. Vzz is the tensor's principal value of largest size. A coupling is the size of eQVzz/h, for the isotope's tabulated quadrupole moment Q (Stone, IAEA, INDC(NDS)-0833, 2021). A site's number counts its element's sites in the structure's order.", "Spin–orbit coupling is left out, which can move the gradients at and beside Pt. In our tests it moved some heavy elements' by next to nothing, and Bi's in Bi₂Se₃ by over half.", "At Ba, Ag, Zn1, Zn2 and Zn3, a coarser mesh of k-points may change the gradient by up to a quarter, or by 0.04 × 10²¹ V/m² where it is small."], "values": {"sites": {"Ba": {"Vzz_1e21_V_per_m2": 2.6, "asymmetry": 0.62, "isotope": "137Ba", "quadrupole_coupling_size_MHz": 14.8, "highest_NQR_line_MHz": 7.88}, "Pt1": {"Vzz_1e21_V_per_m2": 13.4, "asymmetry": 0.0, "Vzz_axis": "along c"}, "Pt2": {"Vzz_1e21_V_per_m2": -12.4, "asymmetry": 0.01, "Vzz_axis": "along c (towards a neighbouring Zn)"}, "Ag": {"Vzz_1e21_V_per_m2": 12.4, "asymmetry": 0.0}, "Zn1": {"Vzz_1e21_V_per_m2": 2.59, "asymmetry": 0.0, "isotope": "67Zn", "quadrupole_coupling_size_MHz": 7.65, "highest_NQR_line_MHz": 2.3}, "Zn2": {"Vzz_1e21_V_per_m2": 2.77, "asymmetry": 0.0, "isotope": "67Zn", "quadrupole_coupling_size_MHz": 8.16, "highest_NQR_line_MHz": 2.45}, "Zn3": {"Vzz_1e21_V_per_m2": 5.33, "asymmetry": 0.76, "isotope": "67Zn", "quadrupole_coupling_size_MHz": 15.7, "highest_NQR_line_MHz": 4.33}}}, "structure": {"cell": {"a": 4.521, "c": 10.36}, "sites": [["Ba", "2g", 0, 0.5, 0.2512], ["Pt", "1a", 0, 0, 0], ["Pt", "2g", 0, 0.5, 0.6238], ["Ag", "1b", 0.5, 0.5, 0], ["Zn", "1c", 0.5, 0.5, 0.5], ["Zn", "1d", 0, 0, 0.5], ["Zn", "2g", 0, 0.5, 0.8729]], "relaxed_in": "r²SCAN", "starting_structure": "a calculated one from the Alexandria database"}, "ground_state": {"method": "r²SCAN", "program": "dft", "energy_above_hull_meV_per_atom": 27, "magnetic_order": "none"}, "notes_on_the_results": {"notes": ["By Löwdin's projections in the DFT code, Pt1's d orbitals hold 9.33 electrons, and dxy + dx²−y² − (dxz + dyz)/2 − dz² is −0.05, with z along the axis of Vzz; Pt2's d orbitals hold 9.35 electrons, and dxy + dx²−y² − (dxz + dyz)/2 − dz² is −0.01, with z along the axis of Vzz. These counts move charge from anions to cations, so they compare only between sites with like neighbours, and to about 0.03 electron. A positive imbalance makes Vzz more positive, but uneven p orbitals, which aren't counted, often outweigh it.", "The gradient at Pt1 and Pt2 is what is left of large parts that cancel.", "We haven't compared a gradient at Pt1 and Pt2 with measurement, so the known error doesn't cover it."]}, "run_times": {"this_property": ["r²SCAN single point with electric field gradients (10 atoms, 1,960 k-points): 2.3 min on 4 vCPUs (Intel Xeon).", "r²SCAN single point with electric field gradients on a coarser k-mesh as a check (10 atoms, 864 k-points): 83 s on 4 vCPUs (Intel Xeon).", "r²SCAN single point (10 atoms, 432 k-points): 42 s on 4 vCPUs (AMD EPYC).", "Together these used 17 vCPU-minutes."]}}